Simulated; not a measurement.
{"what": "Modifying a surface, as before an etch: added S, on bare Mo(100)", "coverage": "6 S atoms in the cell, which is 7.6 per nm², or 3/4 for each (1×1) cell of the unreconstructed face", "series": "The coverage changes, through 1, 2, 4, 6, 8 and 12 in the cell.", "method": "Plane-wave PAW DFT in our DFT code, with a smooth cutoff centred on 570 eV, a shifted 4×4 mesh, a dipole correction, and Gaussian smearing of 0.2 eV, extrapolated to zero. Slabs and gases were relaxed in r²SCAN+rVV10. RPBE and rev-vdW-DF2 are single points on the r²SCAN+rVV10 structures and lattice, and of those only rev-vdW-DF2 has dispersion. The cell keeps the untreated lattice, so a modified layer can be strained. Energies have no zero-point, thermal or spin–orbit terms, and none is a barrier. Each slab's energy had a search for lower electronic states, spin-polarised ones included. Each gas is the lowest of a few shapes, in each functional's own lowest spin, which needn't be the measured ground state.", "starting_surface": "Mo₅₆, over 79.1 Å². The slab was cut from the bulk crystal, with 7 atomic layers. The lowest 2 are held at the bulk's places. It lacks any reconstruction that needs a larger cell or another number of atoms, which the real clean face can have.", "search": "Basin hopping with short anneals, on the learned potentials PET-MAD-XS and PET-MAD-S (1.6), which have no spin, tried 7,786 structures, with the added atoms on the surface, in its bonds and beneath it. The surface's own atoms could move, but none was added or lost. A structure didn't count if a molecule had come off, if two like added atoms had bonded, if one lay among the held atoms, or if it stood over 6 Å above the starting top. DFT calculated 8 of them and relaxed 3, with PET-MAD-S choosing the optimiser's steps. The lowest in this cell needn't be the real surface's form, nor one that it can reach.", "known_errors": "This kind's check against measurements passed for structures, and missed for energies and levels. In r²SCAN+rVV10, 25 bond lengths of adatoms on metals, Si and Ge were off by a mean 1.3% (0.03 Å), and the commonest site was right in all 30 layers, though for I on Ni(100) the lowest structure was a rebuilt one, and not the measured overlayer. It overbound H, O, Cl and I on metals by a mean 12% of the bond to the free atom (0.41 eV in 14 cases, against a mark of 8%), and by 28% in the four with a halogen. On those 14, rev-vdW-DF2 erred by 12% and RPBE by 5%. They take the lowest calculated coverage, which can be below the measured one. In r²SCAN+rVV10, eight changes of a work function, ionisation energy or electron affinity were off by a mean 38% (0.51 eV, against a mark of 25%), and 11 of 12 measured signs were right. The largest error was 87% (2.6 eV), for O on diamond, where the search found a rebuilt layer that the real surface needn't have. Against nine measured enthalpies of reactions among main-group gases, the bare electronic energies were off by a mean 2% (0.16 eV) in r²SCAN+rVV10, 8% in RPBE, 5% in rev-vdW-DF2 and 2% in HSE06. Against four of tungsten's fluorides, which also lack spin–orbit coupling, r²SCAN+rVV10 overbound by a mean 7% (0.9 eV). Removal energies haven't been checked against measurements, and aren't etch rates. They can jump by several eV between coverages, with how well the hole heals. Of about 1,600 whose remaining atoms another calculation also reached, a fifth were over 10% lower with the rest in its lowest known form. RPBE's removal energies can be far below the others'. In one test each on Si, TiN and HfO₂, relaxing the slabs in RPBE at its own volume raised them by 1, 5 and 19% (up to 0.65 eV), which closed under a fifth of that difference. A second search, twice as hard and from another seed, ended over 0.05 eV a cell above or below the first in 3 of 78 plain overlayers, and in 33 of 76 rebuilt layers. Those 33 differed by a median 3% of the mean reaction energy (0.04 eV), and four by over 10%. On the same structures and one k-point, VASP differed from our DFT code by a mean 0.7% in both 173 reaction energies (0.01 eV) and 100 removal energies (0.03 eV). ", "doubts": ["Some of these results are doubtful; see the notes after them."], "lowest_structure_in_r²SCAN+rVV10": "The added atoms lie on the surface, and break none of its back bonds. New bonds among the surface's own atoms: 2 Mo–Mo.", "reaction_energies_eV (negative is downhill)": [{"reaction": "1/2 S₂(g) → S(surface)", "mean_from_the_starting_surface": {"r²SCAN+rVV10": -3.92, "RPBE": -3.16, "rev-vdW-DF2": -3.74}, "methods_on_its_sign": "they agree", "mean_from_4_to_6_in_the_cell": {"r²SCAN+rVV10": -2.64, "RPBE": -1.99, "rev-vdW-DF2": -2.62}}, {"reaction": "S(g) → S(surface)", "mean_from_the_starting_surface": {"r²SCAN+rVV10": -6.34, "RPBE": -5.5, "rev-vdW-DF2": -6.2}, "methods_on_its_sign": "they agree"}, {"reaction": "H₂S(g) → S(surface) + H₂(g)", "mean_from_the_starting_surface": {"r²SCAN+rVV10": -3.1, "RPBE": -2.39, "rev-vdW-DF2": -2.97}, "methods_on_its_sign": "they agree"}], "taking_off_an_atom": {"about": "The energy to take one atom of the surface into the gas, alone or with ligands from within 5 Å. PET-MAD-S ranked up to 12 unlike atoms that have enough within that reach, mostly with only their own and the nearest others, and DFT relaxed what the easiest of those left behind. That had no further search, so each value is an upper bound on its reaction's energy in this cell. A lone atom was taken from a modified site. Bonds and moves are net changes, since a like atom can drop into the hole. Only these products were tried.", "from_this_surface": [{"leaves_as": "Mo(g)", "its_unpaired_electrons_in_r²SCAN+rVV10": 6, "energy_eV": {"r²SCAN+rVV10": 5.96, "RPBE": 5.48, "rev-vdW-DF2": 6.71}, "methods_on_the_sign": "they agree", "bonds_cut": {"Mo–Mo": 6, "Mo–S": 3}, "net_bonds_gained_by_the_rest": {"Mo–S": 1}, "atoms_tried": 4, "largest_move_of_the_rest_Å": 0.48, "doubts": ["Some of these results are doubtful; see the notes after them."], "notes_on_the_results": {"doubts": ["It's magnetic in r²SCAN+rVV10 (12.1 μB over all atoms) but hardly or not at all in RPBE, so that may be r²SCAN's known excess of magnetism."]}}], "from_the_starting_surface": [{"leaves_as": "Mo(g)", "its_unpaired_electrons_in_r²SCAN+rVV10": 6, "energy_eV": {"r²SCAN+rVV10": 6.42, "RPBE": 5.95, "rev-vdW-DF2": 7.12}, "methods_on_the_sign": "they agree", "bonds_cut": {"Mo–Mo": 6}, "atoms_tried": 3, "largest_move_of_the_rest_Å": 0.22, "doubts": ["Some of these results are doubtful; see the notes after them."], "notes_on_the_results": {"doubts": ["It's magnetic in r²SCAN+rVV10 (11.4 μB over all atoms) but hardly or not at all in RPBE, so that may be r²SCAN's known excess of magnetism."]}}]}, "the_modified_layer": {"about": "All in r²SCAN+rVV10, as means over each group. For the surface's own atoms, two numbers are the values before and after the modification. Bonds are judged by distance. A back bond joins two of the starting surface's atoms, other than H and terminal groups, and counts as broken once it's 25% longer or another atom has gone into it. ICOHP (more negative for a stronger covalent bond, and not a bond energy) and the bond order ICOBI come from our DFT code's own, still provisional projection, and compare only between bonds of the same elements. Bader's charges are left out where their basins are in doubt. Löwdin's depend on the projection, and show only trends.", "added_atoms": [{"atoms": "4 S, bonded to 5 Mo", "height_over_those_Å": 1.39, "Bader_charge_e": -0.95, "Löwdin_charge_e": -0.23, "S–Mo": {"length_Å": 2.516, "range_Å": [2.41, 2.67], "ICOHP_eV": -2.45, "ICOBI": 0.38}}, {"atoms": "2 S, bonded to 4 Mo", "height_over_those_Å": 1.27, "Bader_charge_e": -0.85, "Löwdin_charge_e": -0.26, "S–Mo": {"length_Å": 2.502, "ICOHP_eV": -2.57, "ICOBI": 0.43}}], "lowest_and_highest_added_atom_over_the_starting_top_Å": [1.17, 1.46], "mean_distance_to_the_nearest_like_added_atom_Å": {"S": 3.25}, "the_surface's_atoms": [{"atoms": "4 Mo, bonded to 1 S of the added atoms", "rise_Å": -0.04, "Bader_charge_e": [0.05, 0.11], "change_of_Löwdin_charge_e": 0.01, "back_bonds_an_atom": {"before": 8.0, "kept": 8.0}, "kept_back_bonds": {"to": "Mo", "length_Å": [2.695, 2.724], "ICOHP_eV": [-2.1, -1.94], "ICOBI": [0.547, 0.476]}}, {"atoms": "2 Mo, bonded to 2 S of the added atoms", "rise_Å": -0.03, "Bader_charge_e": [-0.1, 0.38], "change_of_Löwdin_charge_e": 0.2, "size_of_the_Hirshfeld_moment_μB": [0, 0.1], "back_bonds_an_atom": {"before": 6.0, "kept": 6.0}, "kept_back_bonds": {"to": "Mo", "length_Å": [2.713, 2.86], "ICOHP_eV": [-2.18, -1.73], "ICOBI": [0.605, 0.462]}}, {"atoms": "4 Mo, bonded to 3 S of the added atoms", "rise_Å": 0.08, "Bader_charge_e": [-0.1, 0.51], "change_of_Löwdin_charge_e": 0.23, "size_of_the_Hirshfeld_moment_μB": [0, 0.09], "back_bonds_an_atom": {"before": 6.0, "kept": 6.0, "new": {"Mo": 1.0}}, "kept_back_bonds": {"to": "Mo", "length_Å": [2.713, 2.865], "ICOHP_eV": [-2.18, -1.6], "ICOBI": [0.605, 0.424]}}, {"atoms": "2 Mo, bonded to 4 S of the added atoms", "rise_Å": 0.3, "Bader_charge_e": [-0.1, 0.7], "change_of_Löwdin_charge_e": 0.26, "size_of_the_Hirshfeld_moment_μB": [0, 0.07], "back_bonds_an_atom": {"before": 6.0, "kept": 6.0, "new": {"Mo": 2.0}}, "kept_back_bonds": {"to": "Mo", "length_Å": [2.713, 2.914], "ICOHP_eV": [-2.18, -1.28], "ICOBI": [0.605, 0.323]}}], "broken_back_bonds_in_the_cell": 0, "the_cell's_net_and_summed_absolute_moments_μB": {"before": [6.67, 10.8], "after": [8.11, 12.7], "note": "9.6 of that last sum lies on the held atoms at the slab's back, and not in the modified layer."}}, "levels_eV": {"work_function_before_and_after": {"r²SCAN+rVV10": [4.15, 4.53], "RPBE": [3.91, 4.34], "rev-vdW-DF2": [4.36, 4.68]}, "its_change": {"r²SCAN+rVV10": 0.38, "RPBE": 0.44, "rev-vdW-DF2": 0.32}}, "other_structures": {"others_that_r²SCAN+rVV10_relaxed_to_within_0.01_to_0.2_eV_a_cell": 1, "some_with_other_sites_or_bonds (which needn't be the next lowest)": [{"r²SCAN+rVV10_energy_above_this_one_eV_a_cell": 0.47, "added_atoms": "3 S bonded to 5 Mo; 2 S bonded to 4 Mo; 1 S bonded to 3 Mo. Broken bonds of the surface's own: 3. New ones: 2."}]}, "structure": {"about": "Relaxed in r²SCAN+rVV10, in Cartesian Å, and without its 32 deepest atoms.", "cell": [[8.893, 0.0, 0.0], [0.0, 8.893, 0.0], [0.0, 0.0, 29.0]], "added": ["S 0.00 0.00 12.77", "S 4.45 0.00 12.76", "S 2.22 6.54 12.48", "S 6.67 2.35 12.48", "S 2.22 2.35 12.48", "S 6.67 6.54 12.48"], "others": ["Mo 2.22 0.00 11.60", "Mo 6.67 0.00 11.60", "Mo 0.00 6.82 11.38", "Mo 0.00 2.07 11.38", "Mo 4.45 6.82 11.38", "Mo 4.45 2.08 11.38", "Mo 2.22 4.45 11.28", "Mo 6.67 4.45 11.28", "Mo 0.00 4.45 9.83", "Mo 4.45 4.45 9.83", "Mo 2.22 2.21 9.81", "Mo 2.22 6.69 9.81", "Mo 6.67 2.21 9.81", "Mo 6.67 6.69 9.81", "Mo 4.45 0.00 9.81", "Mo 0.00 0.00 9.81", "Mo 2.22 0.00 8.30", "Mo 6.67 0.00 8.30", "Mo 0.00 2.23 8.26", "Mo 4.45 2.23 8.26", "Mo 0.00 6.66 8.26", "Mo 4.45 6.66 8.26", "Mo 6.67 4.45 8.24", "Mo 2.22 4.45 8.24"]}, "notes_on_the_results": {"doubts": ["It's magnetic in r²SCAN+rVV10 (12.7 μB over all atoms) but hardly or not at all in RPBE, so that may be r²SCAN's known excess of magnetism.", "Of the starting surface: It's magnetic in r²SCAN+rVV10 (10.8 μB over all atoms) but hardly or not at all in RPBE, so that may be r²SCAN's known excess of magnetism."]}, "run_times": ["r²SCAN+rVV10 relaxation of the starting surface in our DFT code, with other functionals' single points (56 atoms): 2,791 s on 32 vCPUs (AMD EPYC).", "r²SCAN+rVV10 relaxations of a gas in our DFT code, with other functionals' single points, 5 runs (1 to 3 atoms): 29 to 924 s each on 8 vCPUs (AMD EPYC).", "r²SCAN+rVV10 relaxations with the treatment undone, in our DFT code (56 atoms): 1,173 s on 32 vCPUs (AMD EPYC).", "r²SCAN+rVV10 relaxations of the surfaces that products leave behind, in our DFT code, with other functionals' single points, 2 runs (55 to 61 atoms): 1,841 to 2,372 s each on 32 vCPUs (AMD EPYC).", "basin hopping on the learned potentials PET-MAD-XS and PET-MAD-S (1.6), 2 runs (62 atoms): 670 to 745 s each on 16 vCPUs (AMD EPYC).", "r²SCAN+rVV10 relaxations of a coverage's candidates in our DFT code, with other functionals' single points (62 atoms): 5,667 s on 32 vCPUs (AMD EPYC)."]}